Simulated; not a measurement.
{"formula": "Ca2PtAl3", "space_group": "R-3m", "property": "orbital make-up of the electronic states", "method": {"name": "r²SCAN, with Löwdin's projections of the states", "program": "our DFT code", "known_error": "In our tests on 61 crystals, our DFT code and VASP agreed within 0.05 eV on a centre and 1 point on a share nine times in ten, but another choice of orbitals often changes a share by 10 to 60% of itself, and typically moves a centre by 0.1 eV, or by 0.3 for an early metal's d and 0.7 for a metal's p."}, "notes": ["Our DFT code projects the states on free atoms' orbitals, made orthogonal by Löwdin's method, and our own script averages over energy, so counts and shares are approximate.", "A shell's centre is the mean energy of the middle 80% of its filled states, over all its element's atoms, and its marks are the means around their 10% and 90% points. Its count includes its share of the bonds, so a formally empty shell has one too.", "Energies are from the Fermi level, and states are counted down to −12 eV, or −17 for Al 3p. A shell may have gaps between its marks, so its centre is a mean and needn't be a level. Weight in a distant band can pull a mark far out, and the centre too.", "Densities of states are of both spins, and are converged to about 5%, except beside narrow peaks and in dips. Those at the Fermi level are averaged over about 0.1 eV, so beside a steep edge they take in its tail.", "The rest of the states lies in shells that aren't named, such as most elements' outer s, or in no orbital, as between the atoms. Most metals' empty p shells aren't projected on, so their neighbours' counts and shares take in part of that weight.", "The empty d shell of Ca is projected on for the shares, and not for the counts.", "The d shell of Ca is wide enough to take in part of the neighbours' states, so its weight at the Fermi level can be too high.", "These states are calculated without spin–orbit coupling, which would split Pt 5d."], "values": {"filled_shells": {"Pt 5d": {"electrons_per_atom": 9.2, "centre_eV": -3.54, "lower_mark_eV": -4.7, "upper_mark_eV": -2.0}, "Al 3p": {"electrons_per_atom": 2.7, "centre_eV": -2.84, "lower_mark_eV": -6.6, "upper_mark_eV": -0.5}}, "states_at_the_fermi_level_per_eV_per_atom": 0.43, "mean_states_per_eV_per_atom_in_ranges_from_the_fermi_level": {"−1.5 to 0 eV": 0.48, "−0.3 to 0 eV": 0.44, "0 to 0.3 eV": 0.39, "0 to 1.5 eV": 0.47}, "shares_at_the_fermi_level_percent": {"Al 3p": 44, "Ca 3d": 31, "Pt 5d": 9, "the rest": 16}, "states_at_the_fermi_level_per_eV_per_atom_of_its_element": {"Ca 3d": 0.4, "Pt 5d": 0.23, "Al 3p": 0.38}}, "structure": {"cell": {"a": 5.515, "c": 13.459}, "sites": [["Ca", "6c", 0, 0, 0.3733], ["Pt", "3a", 0, 0, 0], ["Al", "9d", 0.5, 0, 0.5]], "relaxed_in": "r²SCAN", "starting_structure": "a calculated one from the Alexandria database"}, "ground_state": {"method": "r²SCAN", "program": "our DFT code", "energy_above_hull_meV_per_atom": 66, "magnetic_order": "none"}, "notes_on_the_results": {"notes": ["Within 1.5 eV of the Fermi level the density of states, per eV and atom and averaged over about 0.1 eV, is highest (0.62) at −1.30 eV. Within 1.5 eV of the Fermi level it is lowest (0.39) at +0.15 eV.", "The remaining notes are on the crystal's structure and ground state.", "The crystal lies 66 meV per atom above another structure of this formula, one from Alexandria in space group P6_3/mmc."]}, "run_times": {"this_property": ["Our DFT code, r²SCAN single point with density of states, 2 runs (6 atoms, 8×8×8 k-mesh, 15×15×15 k-mesh for the density of states): 6 to 8 s each on 16 vCPUs (AMD EPYC).", "Of these, the runs added for the analysis of the shells (methods run: r²SCAN) used 96 vCPU-seconds.", "Of these, the runs added for the analysis of the Fermi level (methods run: r²SCAN) used 2.1 vCPU-minutes.", "A calculation may also rest on runs that weren't added for it."]}}